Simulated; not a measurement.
{"material": "amorphous Si₆₄N₃₆ at 2.738 g/cm³", "family": "covalent amorphous films", "design": {"base": "Si", "second": "N", "second_percent": 36, "third": null, "third_percent": 0, "fourth": null, "fourth_percent": 0, "packing": 102}, "nominal_atomic_percent": {"N": 36.0, "Si": 64.0}, "method": "One cell of this glass, which learned potentials quenched from the melt and DFT then relaxed. One cell's values scatter about the glass's. Springs hindered gas molecules from forming while it was hot, and where there is Si they also hinder any O from bonding to C or H. The density is an input. So fast a quench leaves far more dangling bonds than a real film has, and the composition may really crystallise or unmix. VASP then calculated the cells in r²SCAN+rVV10 at one k-point, without spin. A cell counts as relaxed if no force is over 0.15 eV/Å. A learned potential proposes how the ions follow a strain or a field, and directions in which it slides are pinned. That can leave one cell's modulus a fifth too high. The moduli are Voigt's averages, an upper bound. Neighbours are counted within 0.4 Å of the sum of their covalent radii but not across four-membered rings, and their means are over the atoms other than hydrogen. The mean bond length averages each kind of bond's median, and leaves out bonds to hydrogen. The formation energy is from the elements' crystals and molecules, whose runs had their own cutoff and k-meshes, with no correction. The electrons' responses are plain r²SCAN's. The spectrum is of independent electrons on a finer mesh, with the empty bands raised by HSE06's shift. The index is at 633 nm, from ε∞ in a finite field, with that spectrum's dispersion. A defect's absorption can pull a cell's index below √ε∞.", "check_against_measurements": {"summary": "Against measurements on deposited films, at their measured densities, this method's mean error, and its root-mean-square error in a change, were: Young's modulus 15% high and 31% (9 cases, and 4 with no value); index 31% high and 76% (10 cases, and 7 with no value); dielectric constant κ 4% low and 23% (13 cases, and 1 with no value). Over amorphous materials of all sorts, they were 1% high and 2% for 50 bond lengths, and 1% high and 13% for 53 coordination numbers. The index did no better than predicting no change. No formation energy or thermal conductivity was compared.", "properties": {"Young's modulus": {"bar": "missed, with an error in a change of 31%, against a bar of 22% and 143% for predicting no change", "least_change_taken_as_resolved": "37%"}, "dielectric constant κ": {"bar": "missed, with an error in a change of 23%, against a bar of 15% and 40% for predicting no change", "least_change_taken_as_resolved": "27%"}, "mean bond length": {"bar": "missed, with an error in a change of 2.7% among films, against a bar of 2% and 22% for predicting no change", "least_change_taken_as_resolved": "4%"}, "mean coordination number": {"bar": "missed, with an error in a change of 13% (15% among films), against a bar of 10% and 69% for predicting no change", "least_change_taken_as_resolved": "17%"}}, "failed": {"refractive index": "an error in a change of 76%, against a bar of 3.5% and 18% for predicting no change"}}, "atoms_in_the_cell": {"N": 36, "Si": 64}, "density_g_per_cm3": 2.738, "youngs_modulus_gpa": 179.592, "mean_coordination": 3.64, "mean_bond_length_angstrom": 1.988, "formation_energy_ev_per_atom": -0.52, "pressure_gpa": 2.25, "static_dielectric_constant": 14.094, "refractive_index": 3.112, "bulk_modulus_gpa": 124.986, "shear_modulus_gpa": 71.237, "electronic_dielectric_constant": 10.193, "hse06_gap_between_levels_at_gamma_ev": 0.737, "failures": [], "structure_from_the_learned_potential": {"cubic_cell_side_angstrom": 11.176, "positions_angstrom": {"N": [[1.751, 9.15, 1.847], [4.787, 3.809, 8.397], [8.653, 4.017, 2.313], [3.303, 7.304, 6.118], [9.216, 6.166, 0.179], [0.733, 5.733, 0.176], [4.251, 10.615, 1.599], [1.47, 10.29, 10.341], [6.625, 10.939, 9.527], [7.259, 3.918, 7.044], [7.635, 6.611, 2.373], [5.315, 6.387, 4.224], [2.826, 7.676, 10.943], [5.048, 6.453, 1.425], [4.339, 4.005, 0.126], [10.175, 6.674, 8.725], [7.586, 6.052, 9.015], [4.796, 4.001, 5.513], [7.095, 1.479, 2.583], [3.634, 9.438, 4.063], [6.233, 8.418, 8.486], [1.567, 7.631, 4.072], [2.57, 5.042, 9.515], [5.619, 6.124, 7.071], [8.399, 8.588, 10.17], [11.11, 8.287, 11.125], [10.577, 7.202, 2.377], [4.954, 6.322, 9.833], [5.756, 8.62, 5.733], [5.814, 0.014, 4.756], [6.947, 4.571, 0.328], [7.398, 2.646, 4.657], [5.831, 4.101, 2.723], [5.975, 8.816, 2.903], [5.66, 8.762, 0.014], [10.846, 9.502, 3.744]], "Si": [[5.463, 4.771, 1.148], [4.15, 0.802, 0.473], [7.285, 3.16, 3.002], [1.683, 3.606, 8.985], [2.948, 10.168, 2.63], [1.59, 8.9, 0.153], [6.239, 1.131, 10.583], [5.613, 4.414, 6.968], [2.766, 4.087, 2.972], [5.082, 0.681, 6.28], [1.937, 2.474, 4.49], [5.34, 9.572, 4.357], [6.749, 9.228, 9.904], [5.769, 9.758, 1.46], [9.94, 5.525, 7.421], [3.234, 0.14, 7.692], [9.788, 9.435, 10.807], [11.156, 4.167, 0.057], [11.088, 9.388, 7.644], [9.171, 9.646, 3.305], [0.565, 4.473, 3.692], [7.271, 3.263, 10.377], [6.827, 9.143, 7.013], [4.568, 7.374, 11.165], [1.916, 6.334, 6.74], [0.125, 10.969, 4.572], [9.52, 6.851, 5.452], [1.375, 2.26, 10.904], [1.501, 0.79, 3.037], [8.309, 2.963, 6.06], [6.795, 0.153, 7.812], [8.831, 6.913, 9.794], [8.843, 1.07, 7.259], [0.613, 8.38, 2.915], [4.983, 7.072, 5.798], [10.706, 6.812, 0.727], [11.113, 10.717, 9.488], [3.508, 2.583, 8.016], [9.049, 11.044, 5.243], [5.99, 7.087, 2.767], [2.573, 8.548, 5.127], [10.682, 1.655, 8.573], [0.59, 6.477, 4.908], [4.223, 4.76, 9.735], [9.505, 3.082, 9.97], [8.118, 4.494, 8.422], [9.109, 8.931, 6.445], [3.235, 2.932, 0.975], [7.185, 0.953, 4.231], [9.416, 10.875, 1.344], [8.148, 5.359, 1.271], [2.628, 0.333, 9.944], [1.547, 10.296, 6.335], [6.07, 6.739, 8.596], [0.73, 4.329, 7.062], [0.605, 7.361, 8.466], [1.834, 6.421, 10.187], [11.068, 1.373, 1.454], [10.948, 3.002, 5.452], [8.981, 7.324, 3.218], [10.318, 3.509, 2.114], [3.827, 2.569, 5.782], [7.271, 0.4, 1.265], [4.788, 4.752, 3.976]]}}, "structure_relaxed_by_dft": {"cubic_cell_side_angstrom": 11.176, "positions_angstrom": {"N": [[1.737, 9.112, 1.851], [4.757, 3.824, 8.309], [8.642, 4.042, 2.363], [3.289, 7.349, 6.11], [9.215, 6.147, 0.166], [0.74, 5.694, 0.212], [4.223, 10.638, 1.59], [1.42, 10.257, 10.333], [6.637, 10.969, 9.49], [7.252, 3.988, 6.971], [7.641, 6.603, 2.366], [5.291, 6.411, 4.178], [2.835, 7.669, 10.945], [5.118, 6.451, 1.359], [4.416, 4.01, 0.063], [10.203, 6.621, 8.743], [7.599, 6.081, 8.936], [4.809, 4.004, 5.427], [7.044, 1.47, 2.583], [3.58, 9.51, 4.062], [6.245, 8.453, 8.443], [1.49, 7.675, 4.138], [2.607, 5.079, 9.518], [5.603, 6.148, 7.025], [8.398, 8.573, 10.156], [11.088, 8.26, 11.168], [10.541, 7.183, 2.404], [4.986, 6.342, 9.791], [5.728, 8.642, 5.695], [5.834, 0.005, 4.748], [7.03, 4.506, 0.286], [7.443, 2.634, 4.646], [5.833, 4.113, 2.682], [5.941, 8.832, 2.867], [5.645, 8.792, 11.153], [10.843, 9.559, 3.722]], "Si": [[5.538, 4.766, 1.079], [4.15, 0.838, 0.475], [7.266, 3.16, 2.999], [1.697, 3.648, 9.004], [2.895, 10.202, 2.6], [1.569, 8.872, 0.155], [6.248, 1.174, 10.542], [5.605, 4.434, 6.893], [2.726, 4.278, 2.854], [5.07, 0.677, 6.253], [2.02, 2.525, 4.269], [5.301, 9.586, 4.317], [6.757, 9.25, 9.876], [5.733, 9.779, 1.422], [10.015, 5.393, 7.511], [3.195, 0.196, 7.707], [9.76, 9.407, 10.884], [0.085, 4.066, 0.275], [11.035, 9.355, 7.635], [9.126, 9.519, 3.496], [0.565, 4.508, 3.829], [7.528, 3.208, 10.351], [6.796, 9.179, 6.963], [4.583, 7.378, 11.129], [1.926, 6.381, 6.787], [0.116, 11.056, 4.543], [9.429, 6.685, 5.52], [1.517, 2.318, 10.842], [1.411, 0.83, 2.879], [8.38, 3.077, 6.01], [6.813, 0.201, 7.78], [8.84, 6.897, 9.783], [8.86, 1.195, 7.318], [0.574, 8.384, 2.921], [4.961, 7.09, 5.758], [10.697, 6.773, 0.747], [11.041, 10.677, 9.497], [3.426, 2.659, 7.881], [9.096, 11.159, 5.315], [5.999, 7.099, 2.729], [2.534, 8.609, 5.147], [10.749, 1.638, 8.658], [0.536, 6.519, 5.011], [4.256, 4.776, 9.687], [9.736, 2.475, 10.59], [8.06, 4.472, 8.418], [9.078, 8.865, 6.376], [3.296, 2.998, 0.955], [7.21, 0.949, 4.227], [9.28, 10.749, 1.518], [8.167, 5.341, 1.262], [2.601, 0.291, 9.995], [1.495, 10.364, 6.35], [6.078, 6.768, 8.543], [0.858, 4.316, 7.035], [0.613, 7.361, 8.504], [1.838, 6.411, 10.219], [10.756, 1.4, 1.452], [11.071, 2.824, 5.566], [8.97, 7.224, 3.294], [10.308, 3.528, 2.303], [3.846, 2.569, 5.667], [7.22, 0.408, 1.244], [4.759, 4.78, 3.898]]}}, "run_times": ["melt and quenches on learned NEPs in LAMMPS, and an anneal on PET-MAD-S 1.6, 6 runs (100 atoms): 2,907 to 4,943 s each on 4 vCPUs (AMD EPYC, Intel Xeon).", "r²SCAN+rVV10 relaxation in VASP, 6 runs (100 atoms): 322 to 1,342 s each on 16 vCPUs (AMD EPYC, Intel Xeon).", "r²SCAN response to a field in VASP, 4 runs (100 atoms): 1,387 to 5,710 s each on 16 vCPUs (AMD EPYC, Intel Xeon).", "r²SCAN+rVV10 force constants in VASP, 4 runs (100 atoms): 478 to 1,038 s each on 16 vCPUs (AMD EPYC).", "r²SCAN+rVV10 elastic constants in VASP, 6 runs (100 atoms): 692 to 1,245 s each on 16 vCPUs (AMD EPYC).", "HSE06 levels in VASP, 4 runs (100 atoms): 97 to 225 s each on 16 vCPUs (AMD EPYC, Intel Xeon).", "r²SCAN optical spectrum in VASP, 4 runs (100 atoms): 484 to 683 s each on 16 vCPUs (AMD EPYC)."]}